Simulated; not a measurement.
{"formula": "Ti6InAl", "space_group": "P-6m2", "property": "relaxed structure and formation energy", "method": {"name": "r²SCAN", "program": "dft", "known_error": "On alloys and other crystals with few anions or none in our tests, it missed measured formation enthalpies by 0.05 eV per atom and volumes by 1.5% on average. Its competing phases and elements may have used any of our builds. Put on one zero, their energies agreed within 0.13 meV per atom in nine of ten, but about one magnetic run in fifty ended in another state."}, "notes": ["A learned potential took the relaxation's first steps, and DFT finished it. No distortion of lower symmetry was looked for, except any that an order of spins or orbitals brings, so the crystal may be unstable against one.", "The hull is built from a list of measured and predicted phases of these elements, in the same method. Most of those were relaxed by a learned potential and then loosely by DFT, which in a few left the potential's cell as it was.", "In our tests the cohesive energies of 22 transition metals missed by 0.4 eV per atom on average, and a compound carries its elements' errors in proportion.", "The states at the Fermi level are averaged over about 0.1 eV.", "A label such as Ti1 counts that element's sites, in the structure's order.", "The formation energy is relative to ω-Ti (lower in r²SCAN than its usual form), tetragonal In and fcc Al.", "Our list of phases has no other structure of this formula, so none was compared."], "structure": {"cell": {"a": 5.827, "c": 4.731}, "sites": [["Ti", "3j", 0.4971, 0.5029, 0], ["Ti", "3k", 0.8325, 0.1675, 0.5], ["In", "1a", 0, 0, 0], ["Al", "1d", "1/3", "2/3", 0.5]], "relaxed_in": "r²SCAN", "before_relaxation": {"source": "a calculated one from the Open Quantum Materials Database", "space_group": "P-6m2", "cell": {"a": 5.812, "c": 4.713}, "sites": [["Ti", "3j", 0.4974, 0.5026, 0], ["Ti", "3k", 0.831, 0.169, 0.5], ["In", "1a", 0, 0, 0], ["Al", "1d", "1/3", "2/3", 0.5]]}}, "values": {"formation_energy_eV_per_atom": -0.23, "energy_above_hull_meV_per_atom": 16, "cohesive_energy_eV_per_atom": 4.49, "band_gap_eV": 0.0, "states_at_fermi_level_per_eV_per_atom": 0.42, "unenhanced_sommerfeld_coefficient_mJ_per_K2_per_mol_of_atoms": 1.0, "density_g_per_cm3": 5.12, "volume_Å3_per_atom": 17.39, "magnetic_order": "ferrimagnetic", "kind_of_order_is_decided_in_this_method": true, "net_moment_μB_per_formula_unit": 0.04, "dimensions_of_bonding": 3, "is_polar": false, "nearest_neighbours_Å": {"Ti–Ti": 2.86, "Ti–Al": 2.89, "Ti–In": 2.91}, "neighbours": {"Ti1": "8 Ti (2 at 2.86, 4 at 2.91 and 2 at 2.96 Å), 2 Al at 2.89 Å and 2 In at 2.91 Å [anticuboctahedron]", "Ti2": "8 Ti (2 at 2.90, 4 at 2.91 and 2 at 2.93 Å), 2 In at 2.91 Å and 2 Al at 2.91 Å [anticuboctahedron]", "In": "12 Ti at 2.91 Å [anticuboctahedron]", "Al": "12 Ti (6 at 2.89 and 6 at 2.91 Å) [anticuboctahedron]"}, "lowest_mixture_of_other_formulas": [{"formula": "Ti3Al", "space_group": "P6_3/mmc", "share_of_atoms": 0.5, "formation_energy_eV_per_atom": -0.296, "structure_is_from": "the Materials Project"}, {"formula": "Ti3In", "space_group": "I4/mmm", "share_of_atoms": 0.5, "formation_energy_eV_per_atom": -0.197, "structure_is_from": "the Materials Project"}], "energy_above_that_mixture_meV_per_atom": 16}, "notes_on_the_results": {"notes": ["The relaxed crystal is itself among the listed phases, one from OQMD.", "Its opposed Ti moments are equal, as in an antiferromagnet, and it counts as ferrimagnetic only because no symmetry relates their sites. Only some starts reach its moments, and DFT often gives such a metal moments that the real one lacks, so this one's may not be real."]}, "run_times": {"relaxation_and_ground_state": ["The learned potential PET-MAD, first guess at the structure, which DFT may not use (8 atoms): 18 s on 4 vCPUs (AMD EPYC).", "r²SCAN single point, 3 runs (8 atoms, spin-polarised): from 22 s (80 k-points) to 96 s (441 k-points, light settings) on 4 vCPUs (AMD EPYC), summing to 2.4 min.", "r²SCAN relaxation, 2 runs (8 atoms, 392 k-points): 18 s (5 steps) and 21 s (6 steps) on 4 vCPUs (AMD EPYC).", "r²SCAN relaxation (8 atoms, 392 k-points, spin-polarised, 5 steps): 13 s on 16 vCPUs (AMD EPYC).", "r²SCAN single point, 9 runs (8 atoms): from 8 s (432 k-points, light settings) to 45 s (441 k-points, spin-polarised, light settings) on 4 vCPUs (AMD EPYC), summing to 3.1 min.", "r²SCAN single point, 4 runs (16 atoms, spin-polarised, light settings): from 23 s (245 k-points) to 66 s (240 k-points) on 16 vCPUs (AMD EPYC), summing to 3.0 min.", "r²SCAN single point with band energies (8 atoms, 891 k-points, bands at 148 k-points, spin-polarised): 27 s on 16 vCPUs (AMD EPYC).", "Together these used 84 vCPU-minutes."]}}